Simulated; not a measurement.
{"formula": "BiHP4O12", "space_group": "P-1", "property": "large polarons", "method": {"name": "r²SCAN, by Fröhlich's model and Feynman's solution of it, from the band masses, the Born charges and the vibrations at Γ", "program": "dft", "known_error": "In our tests on six simple semiconductors and halides, the electrons' coupling lay within 20% of the value that follows from measurements in five (listed by Devreese, arXiv:cond-mat/0004497) and was half of it in CuCl (whose measured phonon we took from memory), and holes, edges of d or f bands and compounds of Pb, Bi or Po weren't tested."}, "notes": ["Spin–orbit coupling is left out. Where an edge is made of the levels of Bi, other than s levels, it can change that carrier's mass severalfold, and the other values change with the mass.", "Masses are in electron masses, at the polar phonons' energy from each band edge, and α is the Fröhlich coupling. The model leaves out short-range forces, which can trap a carrier whatever its α.", "Here k is in the reciprocal vectors of the cell that is given.", "The remaining notes are on the crystal's structure and ground state.", "With spin–orbit coupling a gap in r²SCAN is usually too narrow, so it needn't be nearer the real one than the gap without."], "caution": "Some of these results are doubtful; see the notes after them.", "values": {"electron_frohlich_coupling": 5.4, "electron_polaron_binding_meV": 342, "electron_polaron_mass_m_e": null, "hole_frohlich_coupling": 14.5, "hole_polaron_binding_meV": null, "hole_polaron_mass_m_e": null, "mean_longitudinal_polar_phonon_meV": 58}, "structure": {"cell": {"a": 7.106, "b": 8.645, "c": 8.877, "alpha": 98.75, "beta": 112.02, "gamma": 107.86}, "sites": [["Bi", "2i", 0.0966, 0.2636, 0.261], ["H", "2i", 0.482, 0.8579, 0.7583], ["P", "2i", 0.0795, 0.3855, 0.6599], ["P", "2i", 0.2073, 0.1921, 0.893], ["P", "2i", 0.3884, 0.7104, 0.42], ["P", "2i", 0.4304, 0.8708, 0.1591], ["O", "2i", 0.0416, 0.0305, 0.7563], ["O", "2i", 0.1125, 0.5678, 0.696], ["O", "2i", 0.1734, 0.3156, 0.5547], ["O", "2i", 0.1709, 0.3526, 0.8421], ["O", "2i", 0.1793, 0.7372, 0.4252], ["O", "2i", 0.1927, 0.8009, 0.0421], ["O", "2i", 0.2414, 0.2122, 0.0716], ["O", "2i", 0.3226, 0.5407, 0.3012], ["O", "2i", 0.4331, 0.9385, 0.8092], ["O", "2i", 0.4429, 0.2393, 0.3985], ["O", "2i", 0.4494, 0.2286, 0.9026], ["O", "2i", 0.4783, 0.8585, 0.3452]], "relaxed_in": "r²SCAN", "starting_structure": "a measured one from the Crystallography Open Database"}, "ground_state": {"method": "r²SCAN", "program": "dft", "energy_above_hull_meV_per_atom": 0, "magnetic_order": "none"}, "notes_on_the_results": {"notes": ["ε∞ is 2.83 and ε₀ is 8.24, and 1/ε∞ − 1/ε₀, as a mean over directions, is 0.231. The longitudinal polar modes that screen most lie between 19 and 161 meV. One mean stands for them only roughly.", "Electrons, at a point near k = (0.21, 0.1, 0.15): the conductivity mass is 1.8, and α uses ⟨√m⟩² = 1.9. Summed over the polar modes, α is 5.40, and with a mean phonon of 58 meV the length √(ħ/2mω) is 5.8 Å. The polaron is bound by 342 meV, and its mass is 12. With the band's anisotropy, the coupling is taken to add to the polaron's mass as α = 5.92 would in a round band. By direction and band, the masses run from about 1.2 to 4.2 or more, so one mass stands for them only roughly. The polaron's mass counts as no value, since at so strong a coupling it rises steeply with any error in α, and the carrier may trap itself.", "Holes, at the zone-boundary point k = (0, 0.5, 0): the conductivity mass is 8.6, and α uses ⟨√m⟩² = 14. Summed over the polar modes, α is 14.51, and with a mean phonon of 59 meV the length √(ħ/2mω) is 2.1 Å. The polaron is bound by 1480 meV, and its mass is 10000. With the band's anisotropy, the coupling is taken to add to the polaron's mass as α = 16.47 would in a round band. By direction and band, the masses run from about 4.9 to 51 or more, so one mass stands for them only roughly. The polaron's binding and mass count as no value, since so strongly coupled a carrier may well trap itself and hop, which a large polaron's model doesn't describe.", "The remaining notes are on the crystal's structure and ground state.", "Without spin–orbit coupling, a wide gap in r²SCAN of an oxide of Bi is typically within about 10% of the measured edge of absorption."]}, "run_times": {"this_property": ["r²SCAN DFPT Γ-point phonons, permittivity and Born charges with their ground state (36 atoms, 24 k-points, further k-points of its own for the field's response): 67 s on 16 vCPUs (AMD EPYC).", "r²SCAN single point with band energies, 3 runs (36 atoms, 24 k-points): from 5 s (bands at 1 k-point) to 1.7 min (bands at 393 k-points) on 16 vCPUs, summing to 3.0 min.", "Together these used 65 vCPU-minutes."]}}